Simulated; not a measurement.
{"material": "amorphous Dy₂Mg₂O₅ on GaN", "family": "amorphous insulators on GaN and silicon carbide", "design": {"channel": "GaN", "host": "Dy", "guest": "Mg", "share": 0.5, "nitrogen": 0}, "what": "one cell of amorphous Dy₂Mg₂O₅", "formula": "Dy24Mg24O60", "method": "Quenched from the melt with the learned potential PET-MAD, which also gave the vibrations, and relaxed with its cell in r²SCAN (our DFT code). The gap with vibrations is from one snapshot, so its difference from the gap at rest is noisy. A gap is at Γ. It passes over one filled level for every 20 anions, and up to as many empty ones that are spread over fewer than ten atoms. The optical permittivity is from r²SCAN in VASP.", "check_against_measurements": {"summary": "Barriers for holes were compared with 18 photoemission values from three groups, mostly of simple oxides on GaN. A change of insulator within one group's values was 0.63 eV off, against 1.03 eV for predicting no change, but among the metal oxides alone it was hardly better than predicting no change. Barriers for electrons failed the same check (1.6 eV off, no better than no change), and oxynitrides, the interface's own dipole and the other properties are unchecked.", "properties": {"barrier for holes": {"bar": "missed, with an error in a change of 0.63 eV, where 0.5 was allowed and predicting no change gives 1.03", "least_change_taken_as_resolved": "0.65 eV"}}, "failed": {"barrier for electrons": "an error in a change of 1.63 eV, against a bar of 0.50 and 1.60 for predicting no change"}}, "known_limit": "Against 12 measured cases on GaN and SiC, ten of this method's conduction edges were within about 0.8 eV, as often high as low. MgO's was about 3 eV too low, and that of an oxide of Al and Ti 1.5 eV too high. So a change in the barrier for electrons between insulators was no better than predicting none. Where our DFT code holds a lanthanide's 4f shell in the core, it uses pslibrary's PAW files with an added f projector. That projector was set by agreement with VASP, so a repeat in VASP isn't wholly independent.", "caveats": ["The learned potential treated Dy as Y. DFT has Dy with its 4f shell in the core, so the edges leave out any 4f levels.", "By our own rule, a cell is partly crystallised if its cations' strongest Bragg peak is over half a perfect crystal's. Glassy ones have 0.15 to 0.4 of it, and some lie between.", "The hybrid's gaps of these glasses can miss those of real films by about 2 eV either way. Silica's is 9.9 eV against a measured 8.9 (Afanas'ev and Stesmans, 2000), and MgO's barriers on GaN are 2.3 eV for holes and 0.1 for electrons, against a measured 1.2 and 2.8 (Supardan and colleagues, 2019)."], "quench_ps": 14.4, "partly_crystallised": false, "density_g_cm3": 6.344, "optical_permittivity_zz": 3.53, "gap_ev": {"r2scan": 3.776, "hse06": 4.733, "dielectric_dependent_pbe0": 5.764, "dielectric_dependent_pbe0_with_vibrations": 5.545}, "cations": {"Dy": {"anions_around": 6.208, "median_bond_angstrom": 2.272}, "Mg": {"anions_around": 4.708, "median_bond_angstrom": 2.032}}, "largest_force_left_ev_angstrom": 0.057, "structure_from_learned_potential": {"lattice_angstrom": [[11.278, 0.0, 0.0], [0.0, 11.278, 0.0], [0.0, 0.0, 11.278]], "sites_fractional": [["Mg", 0.752, 0.1177, 0.9368], ["O", 0.3099, 0.5732, 0.3206], ["O", 0.9581, 0.1571, 0.3709], ["Mg", 0.8756, 0.7736, 0.9175], ["Dy", 0.8783, 0.7646, 0.577], ["Mg", 0.7196, 0.9295, 0.1067], ["O", 0.2213, 0.9569, 0.4716], ["Dy", 0.249, 0.2081, 0.0582], ["Dy", 0.7816, 0.2176, 0.2347], ["O", 0.7159, 0.0904, 0.3829], ["Dy", 0.6159, 0.4497, 0.2966], ["O", 0.4146, 0.0797, 0.1973], ["Mg", 0.3935, 0.4724, 0.0121], ["Dy", 0.5128, 0.0758, 0.827], ["Dy", 0.4012, 0.5357, 0.4847], ["Dy", 0.0378, 0.0125, 0.5457], ["Mg", 0.9753, 0.271, 0.9944], ["Mg", 0.1198, 0.3462, 0.5364], ["Dy", 0.4486, 0.9281, 0.0673], ["O", 0.5891, 0.8972, 0.2297], ["O", 0.4051, 0.7462, 0.4568], ["O", 0.8588, 0.5714, 0.6114], ["O", 0.7385, 0.4308, 0.7726], ["Mg", 0.8761, 0.6174, 0.1462], ["O", 0.9581, 0.4007, 0.8739], ["O", 0.6856, 0.003, 0.7671], ["Dy", 0.6596, 0.0395, 0.5666], ["O", 0.4514, 0.2064, 0.694], ["O", 0.546, 0.7076, 0.7058], ["O", 0.779, 0.3588, 0.3779], ["O", 0.8319, 0.9438, 0.9466], ["O", 0.78, 0.7661, 0.1506], ["O", 0.2421, 0.5654, 0.0608], ["O", 0.0435, 0.641, 0.2022], ["Mg", 0.6068, 0.3148, 0.7375], ["O", 0.2368, 0.47, 0.59], ["Mg", 0.8597, 0.0041, 0.7588], ["O", 0.3924, 0.3276, 0.1066], ["O", 0.0622, 0.6224, 0.7907], ["Dy", 0.7287, 0.4129, 0.9707], ["O", 0.0398, 0.8143, 0.9693], ["Mg", 0.8335, 0.2243, 0.499], ["O", 0.225, 0.1878, 0.2653], ["Mg", 0.0131, 0.7537, 0.341], ["Dy", 0.1811, 0.7549, 0.0926], ["Mg", 0.4053, 0.2471, 0.2774], ["O", 0.0827, 0.1212, 0.9905], ["Mg", 0.1459, 0.6094, 0.6389], ["O", 0.7449, 0.4926, 0.1538], ["Dy", 0.336, 0.0712, 0.5901], ["O", 0.4772, 0.957, 0.6606], ["O", 0.4559, 0.3707, 0.3936], ["Dy", 0.1415, 0.8323, 0.7991], ["O", 0.6098, 0.2446, 0.8988], ["O", 0.8575, 0.0679, 0.5881], ["Mg", 0.888, 0.5644, 0.7955], ["O", 0.8399, 0.0319, 0.1812], ["O", 0.7925, 0.7345, 0.7636], ["O", 0.0975, 0.9005, 0.211], ["O", 0.5522, 0.6362, 0.2269], ["O", 0.377, 0.0901, 0.9617], ["O", 0.9073, 0.1637, 0.8218], ["Dy", 0.2537, 0.9935, 0.2861], ["O", 0.2914, 0.8138, 0.9361], ["O", 0.553, 0.5183, 0.9646], ["O", 0.5517, 0.7996, 0.9427], ["Mg", 0.8653, 0.0095, 0.3489], ["O", 0.8304, 0.6075, 0.9668], ["Dy", 0.6811, 0.7469, 0.3369], ["Dy", 0.6608, 0.5645, 0.6458], ["Dy", 0.4016, 0.6899, 0.8319], ["Mg", 0.8731, 0.3176, 0.7377], ["O", 0.2022, 0.2232, 0.6229], ["O", 0.3235, 0.5123, 0.8471], ["Dy", 0.9061, 0.4864, 0.4459], ["Mg", 0.5608, 0.0587, 0.3014], ["O", 0.0886, 0.6991, 0.4993], ["Dy", 0.3305, 0.3608, 0.7231], ["O", 0.6827, 0.8372, 0.5185], ["Dy", 0.6385, 0.6625, 0.0556], ["O", 0.6105, 0.5748, 0.4554], ["O", 0.98, 0.8898, 0.6929], ["O", 0.8571, 0.6642, 0.3741], ["Dy", 0.1331, 0.4866, 0.9151], ["Mg", 0.5247, 0.2739, 0.5213], ["O", 0.5034, 0.4318, 0.6424], ["Dy", 0.1062, 0.1636, 0.794], ["O", 0.4707, 0.1159, 0.4488], ["O", 0.1844, 0.0078, 0.72], ["Mg", 0.5226, 0.1965, 0.0636], ["O", 0.6101, 0.0432, 0.0209], ["O", 0.8147, 0.2487, 0.0457], ["Mg", 0.6498, 0.8277, 0.7946], ["O", 0.9489, 0.8892, 0.4316], ["Mg", 0.5121, 0.8093, 0.5727], ["O", 0.3307, 0.8333, 0.1941], ["O", 0.0744, 0.4022, 0.3778], ["O", 0.2683, 0.7334, 0.6829], ["Dy", 0.1673, 0.494, 0.2311], ["Mg", 0.07, 0.2544, 0.2855], ["Dy", 0.9846, 0.9767, 0.0684], ["O", 0.2104, 0.3043, 0.8773], ["O", 0.0867, 0.3419, 0.1163], ["O", 0.9522, 0.3316, 0.5853], ["Mg", 0.2443, 0.7868, 0.514], ["O", 0.6793, 0.2386, 0.5976], ["O", 0.5935, 0.2461, 0.2202], ["Mg", 0.4067, 0.7108, 0.2852]]}, "structure_after_r2scan": {"lattice_angstrom": [[11.18, -0.111, -0.035], [-0.111, 11.182, 0.017], [-0.035, 0.017, 11.397]], "sites_fractional": [["Mg", 0.7406, 0.1145, 0.9298], ["O", 0.3115, 0.5617, 0.3143], ["O", 0.9627, 0.1599, 0.3873], ["Mg", 0.8813, 0.7853, 0.907], ["Dy", 0.8709, 0.7833, 0.569], ["Mg", 0.7231, 0.9386, 0.1081], ["O", 0.2185, 0.9483, 0.478], ["Dy", 0.2382, 0.2065, 0.0624], ["Dy", 0.7797, 0.2277, 0.226], ["O", 0.7145, 0.1087, 0.3843], ["Dy", 0.6159, 0.4547, 0.2914], ["O", 0.4179, 0.0768, 0.2115], ["Mg", 0.3868, 0.4737, 0.0128], ["Dy", 0.4853, 0.0638, 0.8308], ["Dy", 0.393, 0.5258, 0.4814], ["Dy", 0.0393, 0.0397, 0.5309], ["Mg", 0.9698, 0.2578, 0.9797], ["Mg", 0.1106, 0.3301, 0.535], ["Dy", 0.453, 0.9284, 0.0762], ["O", 0.5946, 0.9016, 0.2309], ["O", 0.4024, 0.7379, 0.4564], ["O", 0.8478, 0.5915, 0.614], ["O", 0.7349, 0.4211, 0.7641], ["Mg", 0.8725, 0.6227, 0.1832], ["O", 0.9407, 0.4083, 0.8819], ["O", 0.6789, 0.0318, 0.7771], ["Dy", 0.6545, 0.0438, 0.5726], ["O", 0.4458, 0.1986, 0.6941], ["O", 0.567, 0.7015, 0.7062], ["O", 0.7866, 0.3736, 0.3687], ["O", 0.8296, 0.948, 0.9584], ["O", 0.788, 0.7733, 0.1511], ["O", 0.2332, 0.5581, 0.0582], ["O", 0.0464, 0.637, 0.2076], ["Mg", 0.6007, 0.3021, 0.7371], ["O", 0.2285, 0.4535, 0.5926], ["Mg", 0.8631, 0.0027, 0.757], ["O", 0.3838, 0.331, 0.1083], ["O", 0.0612, 0.6192, 0.7889], ["Dy", 0.7272, 0.4139, 0.9606], ["O", 0.0481, 0.8143, 0.9669], ["Mg", 0.8235, 0.2325, 0.4922], ["O", 0.2189, 0.1793, 0.2629], ["Mg", 0.0205, 0.7601, 0.3406], ["Dy", 0.1835, 0.7485, 0.0938], ["Mg", 0.4038, 0.2493, 0.27], ["O", 0.0802, 0.1051, 0.9955], ["Mg", 0.1469, 0.6014, 0.6427], ["O", 0.7444, 0.5017, 0.139], ["Dy", 0.3413, 0.0525, 0.5951], ["O", 0.4927, 0.9416, 0.6597], ["O", 0.4555, 0.3652, 0.391], ["Dy", 0.169, 0.8313, 0.8057], ["O", 0.5913, 0.2544, 0.9021], ["O", 0.8519, 0.055, 0.5841], ["Mg", 0.8888, 0.5577, 0.7883], ["O", 0.8445, 0.0418, 0.1905], ["O", 0.821, 0.8229, 0.7469], ["O", 0.1009, 0.889, 0.2183], ["O", 0.5554, 0.6392, 0.2199], ["O", 0.3751, 0.093, 0.9842], ["O", 0.9168, 0.1646, 0.8212], ["Dy", 0.2578, 0.987, 0.293], ["O", 0.3051, 0.7944, 0.943], ["O", 0.5358, 0.5398, 0.9533], ["O", 0.5575, 0.811, 0.9374], ["Mg", 0.8555, 0.0154, 0.3576], ["O", 0.8003, 0.627, 0.9236], ["Dy", 0.6795, 0.7515, 0.3286], ["Dy", 0.654, 0.5478, 0.6352], ["Dy", 0.4217, 0.6769, 0.8363], ["Mg", 0.8752, 0.3116, 0.7385], ["O", 0.1773, 0.1863, 0.6141], ["O", 0.3173, 0.5033, 0.8448], ["Dy", 0.9175, 0.497, 0.4528], ["Mg", 0.5618, 0.0587, 0.3095], ["O", 0.0841, 0.6871, 0.5001], ["Dy", 0.3223, 0.3526, 0.7273], ["O", 0.685, 0.8419, 0.505], ["Dy", 0.6475, 0.6693, 0.0449], ["O", 0.5995, 0.5742, 0.4515], ["O", 0.0383, 0.9554, 0.7108], ["O", 0.855, 0.6621, 0.361], ["Dy", 0.1269, 0.4816, 0.9126], ["Mg", 0.5184, 0.2701, 0.52], ["O", 0.4921, 0.4239, 0.6392], ["Dy", 0.1178, 0.1213, 0.8012], ["O", 0.4751, 0.1048, 0.4589], ["O", 0.275, 0.0042, 0.7741], ["Mg", 0.5182, 0.2005, 0.0603], ["O", 0.6079, 0.0482, 0.0281], ["O", 0.8064, 0.249, 0.0361], ["Mg", 0.6526, 0.8466, 0.7909], ["O", 0.9526, 0.894, 0.4278], ["Mg", 0.5203, 0.796, 0.569], ["O", 0.3324, 0.829, 0.199], ["O", 0.0743, 0.3977, 0.3781], ["O", 0.2753, 0.7242, 0.6817], ["Dy", 0.1626, 0.4861, 0.2268], ["Mg", 0.0657, 0.2499, 0.2838], ["Dy", 0.9824, 0.9658, 0.0805], ["O", 0.1914, 0.2951, 0.8734], ["O", 0.0753, 0.3304, 0.1175], ["O", 0.9434, 0.3435, 0.5853], ["Mg", 0.2427, 0.7784, 0.5161], ["O", 0.6758, 0.2438, 0.5926], ["O", 0.5933, 0.2606, 0.2131], ["Mg", 0.4074, 0.7032, 0.2853]]}, "run_times": ["r²SCAN and HSE06 on the channel's crystal in our DFT code (4 atoms): 11 s on 16 vCPUs (Intel Xeon).", "melt, quench and vibrations of the glass with PET-MAD, 6 runs (108 atoms): 1,722 to 2,283 s each on 4 vCPUs (AMD EPYC).", "r²SCAN relaxation of the glass in our DFT code, 6 runs (108 atoms): 106 to 347 s each on 16 vCPUs (AMD EPYC, Intel Xeon).", "levels of the glass in our DFT code, once with HSE06 and twice with dielectric-dependent PBE0, 6 runs (108 atoms): 247 to 714 s each on 16 vCPUs (AMD EPYC, Intel Xeon).", "melt and quench of the insulator on the channel with PET-MAD, 10 runs (294 atoms): 1,310 to 3,561 s each on 16 vCPUs (AMD EPYC).", "r²SCAN relaxation of the stack in our DFT code, 10 runs (384 atoms): 302 to 1,383 s each on 16 vCPUs (AMD EPYC, Intel Xeon)."]}